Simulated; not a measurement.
{"material": "amorphous SiO₂/largely crystalline HfO₂ with an oxide layer of 50% Ge and 50% Sr, at 3.6×10¹⁴ cations/cm²", "family": "thinner and thicker dipole layers between amorphous silica and largely crystalline hafnia", "design": {"dopant": "Sr", "codopant": "Ge", "share": 50, "cations": 4}, "added_cations_1e14_per_cm2": {"Ge": 1.81, "Sr": 1.81}, "method": "Learned potentials made this structure. NEP89 quenched the two films, and PET-MAD relaxed them, and then, with every mass set to 25 u, melted the middle of the stack at 5000 K, held it at 3200 K for 4.5 ps, cooled it to 1400 K in 9 ps and then to 100 K, and relaxed it. r²SCAN at 500 eV (PAW, Γ point, dipole correction) then relaxed it for up to 12 steps, towards 0.12 eV/Å. Atoms tagged 0 stayed where the potentials put them, and those tagged 2 moved as one body. The undoped stacks' and crystalline oxides' values were calculated beforehand in the DFT code, with the same PAW files. A threshold shift is the vacuum step of a blank, which is the same stack with a layer of HfO₂, less this stack's. The blank's layer has as many cations as this one. What HSE06 adds to the blank is taken from a blank with eight. No cell was tested for whether bonds still join the silica to the hafnia.", "check_against_measurements": "At this dose the method failed its check. With La, Al and Y, mean shifts from the blank were 0.165 V off, where predicting no shift gives 0.166, though the three came out in the measured order. From the stack with no layer, which wasn't the check's zero, they were 0.05 V off. The measured values were interpolated or scaled from other doses, and the other elements and quantities are unchecked at this one. No measured shift was compared for Ge. Measured with Sr alone, in other stacks: the most negative of five caps of unknown dose (Kirsch et al., Applied Physics Letters, 2008), whose shifts were 0.25 to 0.6 V in size (Sivasubramani et al., VLSI Symposium 2007).", "limits": "There is no silicon channel, gate metal or fixed charge, and the layer was put at the interface by hand. The potentials have no explicit long-range electrostatics. PET-MAD's energies favour large dipoles more than r²SCAN's do, so it probably exaggerates differences between layers. The slab's free faces can set its gap. The melt's height is fixed by an assumed volume for each oxide, which the added thickness mostly repeats.", "note": "This is one small glass. Its step scatters from glass to glass by 0.6 to 1.2 V, depending on the layer, so only the mean of many is a prediction. A state's shares are as the DFT code divides it among the atoms, and another division would give other shares.", "zero_of_the_shifts": "The blank only adds HfO₂ to HfO₂, which should shift nothing, yet its vacuum step lies 0.21 ± 0.05 V from that of the stack with no layer, for an unknown cause. So the zero of these shifts is unsure by about that much, and those from the blank were mostly more negative than the measured ones.", "threshold_shift_of_all_cells_V": {"mean": -0.44, "standard_error": 0.072, "cells": 128, "mean_from_the_stack_with_no_layer": -0.226}, "r2SCAN": {"vacuum_step_hafnia_less_silica_eV": -1.051, "slab_gap_eV": 4.268, "highest_filled_state_shares": {"O": 0.95, "Si": 0.0, "Hf": 0.04, "Ge": 0.0, "Sr": 0.0}, "lowest_empty_state_shares": {"O": 0.39, "Si": 0.0, "Hf": 0.59, "Ge": 0.02, "Sr": 0.0}, "threshold_shift_V": -0.655, "largest_force_left_eV_per_angstrom": 0.061, "dopants": {"Ge": {"effective_coordination_number": 3.9, "oxygen_bond_angstrom": 1.739, "share_of_its_oxygens_on_Si": 0.25, "share_of_its_oxygens_on_Hf": 0.75}, "Sr": {"effective_coordination_number": 4.08, "oxygen_bond_angstrom": 2.52, "share_of_its_oxygens_on_Si": 1.0, "share_of_its_oxygens_on_Hf": 0.12}}, "Si_O_Si_bridges": 42, "oxygens_on_one_Si": 12, "O_O_bonds": 0}, "structure_from_the_learned_potentials": {"cell_angstrom": [10.5, 10.5, 28.0], "elements": "O O O O O Si Si O Si Si Si Si O O O O O O Si O O O Si O Si Si O Si Si O O O O O O Si O O O O Si O O O O Si Si Si O O O Si Si Si O O O O O O O Si O O O Si O O Si Si O O Hf Hf O Hf Hf O Hf O O O O O Hf O O O O Hf O O Hf Hf Hf Hf Hf O Hf O O Hf Hf O O O O O O O O Hf O O Hf O Hf O O O O O Hf O O Hf O O O O O Hf O O O O Hf O Hf O O O Hf O O O O Ge Ge O O O Sr Sr", "tags": "1110001010101101001111000100110001011100111010110101001111011100011100002121211222111211111221211111222121112222222222212111111221222111211212221111111111", "positions_angstrom": [[0.408, 8.603, 8.297], [1.053, 6.285, 11.146], [1.515, 2.712, 12.676], [3.056, 2.138, 5.338], [9.836, 2.84, 7.63], [6.588, 8.017, 8.587], [8.899, 9.444, 11.91], [6.633, 6.939, 7.383], [2.0, 8.329, 8.786], [5.746, 5.693, 6.895], [5.062, 4.545, 12.912], [9.728, 3.36, 6.076], [7.236, 10.002, 16.692], [9.221, 6.185, 14.9], [7.892, 8.933, 8.433], [3.397, 2.262, 11.064], [4.562, 0.267, 6.505], [6.863, 2.815, 7.57], [5.349, 7.089, 11.308], [1.774, 4.057, 10.34], [3.88, 7.05, 14.246], [6.293, 7.267, 9.985], [1.737, 2.535, 6.171], [1.404, 1.349, 7.248], [3.181, 6.99, 6.751], [0.507, 5.092, 10.149], [0.522, 5.616, 8.58], [4.098, 9.515, 7.372], [9.807, 0.426, 14.224], [2.272, 3.219, 15.327], [2.936, 9.624, 8.523], [5.341, 8.984, 8.261], [10.031, 4.957, 6.201], [8.487, 1.363, 14.303], [1.696, 6.51, 6.349], [2.501, 3.51, 11.645], [7.526, 10.316, 11.623], [1.885, 8.517, 10.378], [3.284, 7.019, 8.385], [5.412, 4.876, 8.256], [1.148, 2.756, 14.316], [0.397, 1.55, 9.787], [5.802, 5.725, 12.045], [1.871, 3.975, 6.94], [3.484, 4.5, 12.428], [6.883, 3.196, 5.976], [2.228, 7.329, 11.436], [2.337, 7.428, 14.265], [3.531, 8.483, 6.249], [1.944, 8.45, 15.419], [0.426, 2.668, 5.216], [6.034, 10.01, 12.258], [5.512, 3.273, 8.371], [0.095, 1.511, 8.203], [9.639, 4.473, 10.593], [8.614, 8.298, 12.946], [9.959, 0.085, 12.561], [9.566, 9.267, 10.415], [6.562, 4.777, 5.846], [5.128, 0.53, 11.35], [5.624, 3.047, 12.386], [9.457, 9.373, 8.779], [9.449, 0.382, 8.105], [4.343, 6.039, 6.17], [8.344, 2.953, 5.368], [5.008, 2.128, 11.197], [5.721, 2.686, 9.856], [5.541, 8.5, 12.074], [0.892, 5.282, 7.041], [4.426, 1.811, 6.129], [4.299, 2.592, 7.552], [5.72, 2.302, 5.28], [7.486, 1.82, 22.354], [0.37, 0.569, 18.644], [2.233, 0.676, 22.774], [10.455, 7.69, 18.645], [3.985, 1.827, 22.354], [5.878, 10.461, 13.772], [8.478, 7.947, 15.111], [2.23, 5.93, 22.782], [0.482, 3.08, 20.775], [9.233, 8.37, 22.723], [0.971, 2.144, 17.742], [3.965, 10.393, 17.044], [2.065, 3.736, 17.33], [5.737, 0.676, 22.777], [6.012, 2.383, 15.855], [5.278, 4.749, 14.452], [0.623, 9.449, 17.512], [7.34, 9.023, 18.405], [8.964, 1.257, 18.863], [0.48, 5.605, 20.967], [3.98, 7.08, 22.352], [2.637, 8.93, 17.198], [9.233, 9.738, 21.245], [5.437, 3.644, 17.247], [7.545, 5.866, 18.407], [5.647, 4.84, 19.103], [6.831, 0.779, 15.272], [8.413, 3.988, 18.585], [9.23, 5.928, 22.784], [0.482, 1.823, 22.355], [5.734, 9.741, 21.249], [3.911, 5.039, 16.981], [5.732, 5.932, 22.781], [2.042, 7.432, 18.574], [5.736, 10.021, 19.185], [2.356, 10.422, 19.149], [7.485, 0.355, 20.956], [5.732, 3.118, 22.729], [9.234, 3.115, 22.737], [2.232, 9.744, 21.245], [2.229, 8.371, 22.718], [0.482, 8.331, 20.765], [7.483, 7.077, 22.354], [0.482, 0.358, 20.959], [9.232, 4.487, 21.262], [7.492, 3.078, 20.776], [5.729, 8.372, 22.724], [2.054, 8.168, 12.802], [3.983, 8.332, 20.765], [3.753, 2.594, 17.826], [4.229, 0.846, 18.694], [2.43, 4.784, 19.105], [9.6, 9.625, 15.088], [5.186, 6.452, 15.617], [1.433, 6.087, 14.199], [7.487, 8.327, 20.767], [3.982, 5.604, 20.968], [0.681, 1.212, 14.539], [3.986, 0.358, 20.961], [5.733, 4.492, 21.259], [2.234, 3.118, 22.729], [6.57, 7.698, 15.076], [6.154, 2.12, 18.559], [0.693, 5.197, 16.804], [0.481, 7.079, 22.351], [4.13, 7.522, 17.101], [3.825, 6.216, 18.698], [9.231, 0.671, 22.775], [9.282, 9.335, 19.197], [7.485, 5.604, 20.968], [2.23, 4.491, 21.258], [3.984, 3.08, 20.772], [6.628, 5.263, 16.698], [3.745, 6.906, 11.089], [9.303, 6.303, 19.342], [0.173, 5.327, 15.15], [7.786, 2.46, 19.051], [6.259, 7.374, 18.609], [8.645, 7.607, 17.272], [10.373, 3.756, 14.392], [8.973, 2.419, 11.184], [1.717, 0.303, 11.347]]}, "structure_after_r2SCAN": {"cell_angstrom": [10.5, 10.5, 28.0], "elements": "O O O O O Si Si O Si Si Si Si O O O O O O Si O O O Si O Si Si O Si Si O O O O O O Si O O O O Si O O O O Si Si Si O O O Si Si Si O O O O O O O Si O O O Si O O Si Si O O Hf Hf O Hf Hf O Hf O O O O O Hf O O O O Hf O O Hf Hf Hf Hf Hf O Hf O O Hf Hf O O O O O O O O Hf O O Hf O Hf O O O O O Hf O O Hf O O O O O Hf O O O O Hf O Hf O O O Hf O O O O Ge Ge O O O Sr Sr", "tags": "1110001010101101001111000100110001011100111010110101001111011100011100002121211222111211111221211111222121112222222222212111111221222111211212221111111111", "positions_angstrom": [[0.416, 8.597, 8.266], [1.198, 6.24, 11.156], [1.564, 2.786, 12.642], [3.056, 2.138, 5.338], [9.836, 2.84, 7.63], [6.588, 8.017, 8.587], [9.074, 9.408, 11.926], [6.633, 6.939, 7.383], [1.994, 8.32, 8.767], [5.746, 5.693, 6.895], [5.179, 4.564, 12.895], [9.728, 3.36, 6.076], [7.558, 10.151, 16.738], [9.399, 6.146, 15.042], [7.892, 8.933, 8.433], [3.498, 2.222, 11.142], [4.562, 0.267, 6.505], [6.863, 2.815, 7.57], [5.447, 7.131, 11.338], [1.914, 4.045, 10.283], [4.041, 7.07, 14.16], [6.351, 7.293, 9.995], [1.737, 2.535, 6.171], [1.404, 1.349, 7.248], [3.181, 6.99, 6.751], [0.622, 5.074, 10.146], [0.522, 5.616, 8.58], [4.098, 9.515, 7.372], [10.063, 0.379, 14.208], [2.525, 3.251, 15.254], [2.936, 9.624, 8.523], [5.341, 8.984, 8.261], [10.031, 4.957, 6.201], [8.751, 1.343, 14.233], [1.696, 6.51, 6.349], [2.613, 3.522, 11.62], [7.706, 10.301, 11.751], [1.892, 8.486, 10.358], [3.284, 7.019, 8.385], [5.412, 4.876, 8.256], [1.346, 2.774, 14.318], [0.445, 1.542, 9.78], [5.907, 5.744, 12.022], [1.871, 3.975, 6.94], [3.601, 4.509, 12.402], [6.883, 3.196, 5.976], [2.319, 7.341, 11.428], [2.508, 7.483, 14.233], [3.531, 8.483, 6.249], [2.216, 8.528, 15.399], [0.426, 2.668, 5.216], [6.192, 10.033, 12.324], [5.512, 3.273, 8.371], [0.095, 1.511, 8.203], [9.779, 4.471, 10.663], [8.856, 8.239, 12.963], [10.196, 0.004, 12.558], [9.617, 9.224, 10.395], [6.562, 4.777, 5.846], [5.315, 0.538, 11.366], [5.745, 3.064, 12.389], [9.46, 9.372, 8.767], [9.449, 0.382, 8.105], [4.343, 6.039, 6.17], [8.344, 2.953, 5.368], [5.12, 2.126, 11.225], [5.707, 2.712, 9.851], [5.692, 8.523, 12.128], [0.892, 5.282, 7.041], [4.426, 1.811, 6.129], [4.299, 2.592, 7.552], [5.72, 2.302, 5.28], [7.832, 2.054, 22.346], [0.708, 0.661, 18.626], [2.58, 0.911, 22.766], [10.783, 7.768, 18.727], [4.332, 2.061, 22.346], [6.026, 10.53, 13.824], [8.695, 7.938, 15.093], [2.576, 6.164, 22.774], [0.829, 3.314, 20.767], [9.58, 8.604, 22.715], [1.38, 2.187, 17.701], [4.262, 10.446, 17.02], [2.476, 3.797, 17.285], [6.084, 0.911, 22.769], [6.436, 2.469, 15.905], [5.445, 4.781, 14.424], [0.921, 9.486, 17.541], [7.652, 9.126, 18.432], [9.403, 1.548, 19.005], [0.827, 5.84, 20.959], [4.327, 7.314, 22.344], [2.923, 8.992, 17.174], [9.58, 9.972, 21.237], [5.911, 3.738, 17.31], [7.846, 5.996, 18.28], [5.938, 5.018, 19.112], [7.098, 0.827, 15.27], [8.112, 3.907, 18.059], [9.577, 6.162, 22.776], [0.829, 2.057, 22.347], [6.081, 9.976, 21.241], [4.273, 5.09, 16.964], [6.079, 6.167, 22.773], [2.325, 7.523, 18.589], [6.054, 10.119, 19.179], [2.666, 10.525, 19.146], [7.832, 0.589, 20.948], [6.079, 3.353, 22.721], [9.58, 3.349, 22.729], [2.579, 9.978, 21.237], [2.576, 8.606, 22.71], [0.828, 8.566, 20.757], [7.83, 7.312, 22.346], [0.828, 0.593, 20.951], [9.579, 4.722, 21.254], [7.839, 3.312, 20.768], [6.076, 8.607, 22.716], [2.158, 8.209, 12.78], [4.33, 8.566, 20.757], [4.156, 2.674, 17.755], [4.542, 0.928, 18.655], [2.777, 4.878, 19.079], [9.843, 9.605, 15.104], [5.38, 6.52, 15.542], [1.565, 6.166, 14.202], [7.834, 8.561, 20.759], [4.328, 5.839, 20.96], [0.914, 1.213, 14.515], [4.333, 0.592, 20.953], [6.079, 4.727, 21.251], [2.581, 3.352, 22.721], [6.779, 7.818, 15.056], [6.365, 2.14, 18.733], [1.041, 5.207, 16.797], [0.828, 7.314, 22.343], [4.401, 7.584, 17.07], [4.18, 6.28, 18.669], [9.578, 0.906, 22.767], [9.596, 9.497, 19.19], [7.831, 5.838, 20.96], [2.576, 4.725, 21.25], [4.331, 3.314, 20.764], [6.844, 5.496, 16.606], [3.85, 6.985, 11.084], [9.674, 6.154, 19.195], [0.395, 5.333, 15.2], [8.02, 2.518, 19.089], [6.58, 7.476, 18.639], [8.911, 7.704, 17.312], [10.56, 3.757, 14.454], [9.305, 2.53, 11.664], [1.865, 0.286, 11.231]]}, "run_times": ["melt and quench of 2 cells with the learned potential PET-MAD, 64 runs (154 atoms): 1,842 to 5,367 s each on 4 vCPUs (AMD EPYC, Intel Xeon).", "r²SCAN relaxation, 128 runs (154 atoms): 109 to 813 s each on 16 vCPUs (AMD EPYC, Intel Xeon).", "HSE06 single point, 4 runs (154 atoms): 447 to 645 s each on 16 vCPUs (AMD EPYC)."]}